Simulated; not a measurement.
{"material": "amorphous La₆₀Al₃₃Sc₇ oxynitride with 43% N", "family": "amorphous high-κ oxides", "design": {"base": "La", "second": "Sc", "second_percent": 7, "third": "Al", "third_percent": 33, "fourth": null, "fourth_percent": 0, "nitrogen": 43}, "nominal_atomic_percent": {"Al": 14.77, "La": 26.85, "N": 23.76, "O": 31.49, "Sc": 3.13}, "method": "One cell of this glass, which learned potentials quenched from the melt and DFT then relaxed. One cell's values scatter about the glass's. Springs kept the hot anions from pairing. So fast a quench leaves more disorder than a real glass has, and the composition may really crystallise or unmix. VASP then calculated the cells in r²SCAN+rVV10 at one k-point, without spin. A cell counts as relaxed if no force is over 0.15 eV/Å. A learned potential proposes how the ions follow a strain or a field, and directions in which it slides are pinned. That can leave one cell's modulus a fifth too high. The moduli are Voigt's averages, an upper bound. Neighbours are counted within 1.32 times the cation's usual distance to its three nearest anions, and their means are over the cations. The mean bond length averages each kind of bond's median. The formation energy is from the elements' crystals and molecules, whose runs had their own cutoff and k-meshes, with no correction. The electrons' responses are plain r²SCAN's. The spectrum is of independent electrons on a finer mesh, with the empty bands raised by HSE06's shift. Tauc's line is fitted where α is 30,000 to 200,000 per cm, and no gap is given where it ends well below the cells' lowest transitions. The index is at 633 nm, from ε∞ in a finite field, with that spectrum's dispersion.", "check_against_measurements": {"summary": "Against measurements on dense films and bulk glasses of oxides and oxynitrides, this method's mean error, and its root-mean-square error in a change, were: density 1% low and 5% (45 cases); Young's modulus 18% low and 21% (29 cases); index 1% high and 3% (34 cases); dielectric constant κ 3% low and 37% (76 cases); Tauc gap 13% low and 23% (31 cases, and 1 with no value). Over amorphous materials of all sorts, they were 1% high and 2% for 50 bond lengths, and 1% high and 13% for 53 coordination numbers. No formation energy or thermal conductivity was compared.", "properties": {"density": {"bar": "met", "least_change_taken_as_resolved": "12%"}, "Young's modulus": {"bar": "missed, with an error in a change of 21% (23% among films), against a bar of 11% and 64% for predicting no change", "least_change_taken_as_resolved": "26%"}, "refractive index": {"bar": "missed, with an error in a change of 4.1% among films, against a bar of 3.5% and 19% for predicting no change", "least_change_taken_as_resolved": "7%"}, "dielectric constant κ": {"bar": "missed, with an error in a change of 37% (45% among films), against a bar of 15% and 90% for predicting no change", "least_change_taken_as_resolved": "57%"}, "Tauc gap": {"bar": "missed, with an error in a change of 23%, against a bar of 9% and 39% for predicting no change", "least_change_taken_as_resolved": "26%"}, "mean bond length": {"bar": "missed, with an error in a change of 2.7% among films, against a bar of 2% and 22% for predicting no change", "least_change_taken_as_resolved": "4%"}, "mean coordination number": {"bar": "missed, with an error in a change of 13% (15% among films), against a bar of 10% and 69% for predicting no change", "least_change_taken_as_resolved": "17%"}}}, "known_limit": "In the comparison with measurements, five of nine films with much La or Zr had a calculated κ of 1.6 to 1.8 times the measured one, though two of LaLuO₃ had a third too little. So a rise in κ that comes from adding either may not be real.", "atoms_in_the_cell": {"Al": 15, "La": 28, "N": 24, "O": 33, "Sc": 3}, "density_g_per_cm3": 5.373, "youngs_modulus_gpa": 82.927, "mean_coordination": 5.239, "mean_bond_length_angstrom": 2.3, "formation_energy_ev_per_atom": -2.611, "static_dielectric_constant": 22.531, "refractive_index": 2.268, "tauc_gap_ev": 2.84, "bulk_modulus_gpa": 75.281, "shear_modulus_gpa": 31.497, "electronic_dielectric_constant": 4.83, "hse06_gap_between_levels_at_gamma_ev": 2.934, "failures": [], "structure_from_the_learned_potential": {"cubic_cell_side_angstrom": 11.82, "positions_angstrom": {"Al": [[0.235, 4.067, 10.907], [11.018, 9.619, 7.48], [11.012, 0.961, 6.874], [8.899, 2.303, 4.034], [1.561, 11.157, 7.493], [4.929, 3.725, 8.245], [8.744, 11.393, 8.421], [5.979, 5.548, 0.149], [1.738, 8.266, 6.823], [3.551, 4.148, 11.122], [4.201, 10.215, 10.665], [10.806, 8.275, 4.703], [6.608, 8.365, 11.663], [7.123, 10.731, 11.071], [8.153, 0.738, 1.517]], "La": [[2.766, 4.024, 2.139], [7.579, 4.986, 8.96], [8.635, 4.52, 0.659], [2.191, 1.4, 9.789], [4.696, 7.125, 9.519], [6.141, 2.988, 2.756], [7.586, 8.356, 6.821], [5.123, 5.462, 5.61], [0.025, 3.017, 4.881], [7.381, 1.849, 6.639], [10.856, 11.771, 10.579], [11.44, 2.092, 1.396], [1.974, 4.442, 7.694], [1.313, 9.156, 10.239], [9.289, 11.094, 4.836], [8.968, 5.036, 5.21], [3.593, 1.808, 5.214], [3.637, 7.853, 1.807], [9.485, 7.886, 10.485], [1.321, 10.359, 4.437], [10.98, 6.292, 7.548], [5.933, 11.018, 3.86], [11.242, 5.879, 2.259], [6.053, 1.928, 10.784], [3.254, 0.217, 1.14], [4.713, 10.885, 7.556], [7.09, 7.293, 3.148], [9.754, 9.484, 1.668]], "N": [[6.72, 5.241, 1.862], [0.924, 11.17, 9.259], [0.385, 8.317, 8.118], [11.715, 11.106, 6.513], [0.446, 5.133, 5.743], [7.942, 0.822, 3.349], [0.034, 4.848, 9.226], [0.762, 8.148, 5.108], [6.44, 2.722, 8.523], [7.437, 3.342, 4.783], [2.988, 6.879, 6.437], [7.0, 6.78, 10.886], [5.611, 9.465, 5.913], [4.092, 0.239, 10.73], [11.071, 4.318, 0.602], [5.873, 9.537, 10.433], [3.551, 3.526, 9.42], [7.256, 6.583, 5.43], [9.948, 1.494, 5.409], [2.593, 9.898, 6.461], [0.376, 2.377, 7.279], [10.077, 3.595, 3.27], [4.152, 5.861, 11.621], [5.535, 5.545, 8.058]], "O": [[9.792, 10.01, 8.758], [3.466, 9.282, 9.29], [7.935, 11.131, 6.909], [1.156, 0.586, 0.336], [7.88, 2.372, 0.914], [2.85, 0.598, 7.453], [9.417, 4.189, 7.494], [8.904, 7.022, 8.414], [1.469, 2.272, 3.064], [4.036, 3.519, 6.676], [9.752, 7.147, 0.93], [11.466, 2.342, 10.459], [9.789, 0.151, 1.049], [4.304, 2.977, 0.579], [3.397, 9.727, 3.48], [4.636, 7.17, 3.849], [5.819, 8.347, 1.41], [5.416, 0.621, 5.817], [7.981, 9.615, 3.396], [4.177, 3.784, 3.925], [4.527, 0.943, 3.105], [3.168, 9.661, 0.235], [9.952, 8.8, 6.188], [7.874, 11.772, 9.888], [10.951, 9.769, 3.673], [6.721, 4.152, 11.029], [1.813, 6.109, 2.721], [1.854, 3.801, 11.617], [6.813, 11.739, 0.658], [9.856, 0.992, 8.297], [11.072, 9.499, 11.418], [9.898, 7.041, 3.867], [8.141, 9.387, 11.721]], "Sc": [[1.72, 6.378, 4.811], [3.988, 8.588, 5.213], [10.784, 3.071, 8.577]]}}, "structure_relaxed_by_dft": {"cubic_cell_side_angstrom": 11.783, "positions_angstrom": {"Al": [[0.247, 4.036, 10.878], [10.974, 9.594, 7.475], [10.975, 0.949, 6.851], [8.85, 2.301, 4.032], [1.572, 11.113, 7.478], [4.943, 3.722, 8.217], [8.7, 11.371, 8.454], [5.971, 5.546, 0.172], [1.729, 8.235, 6.787], [3.562, 4.167, 11.094], [4.198, 10.183, 10.595], [10.787, 8.299, 4.694], [6.603, 8.329, 11.623], [7.106, 10.698, 11.093], [8.124, 0.711, 1.537]], "La": [[2.697, 3.948, 2.104], [7.577, 4.951, 8.968], [8.637, 4.536, 0.688], [2.206, 1.438, 9.74], [4.666, 7.085, 9.47], [6.111, 2.974, 2.723], [7.529, 8.325, 6.827], [5.135, 5.426, 5.541], [11.779, 3.013, 4.877], [7.359, 1.841, 6.631], [10.839, 11.716, 10.575], [11.334, 2.063, 1.426], [2.003, 4.494, 7.661], [1.336, 9.101, 10.189], [9.184, 11.042, 4.852], [8.909, 5.03, 5.212], [3.565, 1.817, 5.177], [3.615, 7.754, 1.763], [9.464, 7.867, 10.439], [1.328, 10.377, 4.43], [10.961, 6.266, 7.496], [5.87, 10.998, 3.743], [11.2, 5.826, 2.322], [6.047, 1.914, 10.783], [3.179, 0.127, 1.146], [4.746, 10.874, 7.477], [7.093, 7.323, 3.15], [9.773, 9.408, 1.674]], "N": [[6.736, 5.246, 1.886], [0.942, 11.134, 9.243], [0.38, 8.282, 8.077], [11.687, 11.064, 6.513], [0.456, 5.138, 5.624], [7.852, 0.869, 3.352], [0.032, 4.825, 9.202], [0.784, 8.136, 5.063], [6.418, 2.676, 8.524], [7.392, 3.37, 4.79], [2.96, 6.83, 6.449], [7.004, 6.744, 10.844], [5.618, 9.439, 5.794], [4.059, 0.241, 10.688], [11.108, 4.287, 0.642], [5.875, 9.512, 10.403], [3.554, 3.603, 9.379], [7.243, 6.598, 5.417], [9.882, 1.476, 5.397], [2.597, 9.865, 6.424], [0.374, 2.375, 7.251], [10.012, 3.586, 3.249], [4.14, 5.872, 11.629], [5.578, 5.532, 8.024]], "O": [[9.752, 9.979, 8.751], [3.488, 9.262, 9.205], [7.829, 11.115, 6.978], [1.096, 0.582, 0.36], [7.941, 2.34, 0.887], [2.859, 0.594, 7.416], [9.37, 4.126, 7.459], [8.904, 6.954, 8.362], [1.419, 2.217, 3.1], [4.051, 3.511, 6.658], [9.731, 7.086, 0.906], [11.409, 2.329, 10.437], [9.742, 0.076, 1.098], [4.311, 3.015, 0.585], [3.398, 9.729, 3.438], [4.528, 7.101, 3.84], [5.803, 8.309, 1.399], [5.402, 0.636, 5.725], [7.971, 9.627, 3.337], [4.141, 3.783, 3.884], [4.429, 0.951, 3.044], [3.164, 9.585, 0.192], [9.916, 8.787, 6.18], [7.899, 11.757, 9.956], [10.916, 9.806, 3.691], [6.676, 4.134, 11.04], [1.797, 6.094, 2.657], [1.873, 3.728, 11.533], [6.754, 11.685, 0.724], [9.82, 0.985, 8.27], [11.088, 9.441, 11.393], [9.849, 7.1, 3.837], [8.126, 9.353, 11.716]], "Sc": [[1.762, 6.384, 4.752], [3.959, 8.58, 5.164], [10.748, 3.048, 8.555]]}}, "run_times": ["melt and quench on the learned potential PET-MAD-S 1.6 (with VASP's single points, to correct its pressure), 6 runs (96 to 103 atoms): 5,453 to 6,613 s each on 4 vCPUs (AMD EPYC).", "r²SCAN+rVV10 relaxation in VASP, 6 runs (96 to 103 atoms): 786 to 2,583 s each on 16 vCPUs (AMD EPYC, Intel Xeon).", "r²SCAN response to a field in VASP, 4 runs (96 to 103 atoms): 2,902 to 6,145 s each on 16 vCPUs (AMD EPYC).", "r²SCAN+rVV10 force constants in VASP, 4 runs (96 to 103 atoms): 1,264 to 1,486 s each on 16 vCPUs (AMD EPYC, Intel Xeon).", "r²SCAN+rVV10 elastic constants in VASP, 6 runs (96 to 103 atoms): 1,533 to 5,117 s each on 16 vCPUs (AMD EPYC, Intel Xeon).", "HSE06 levels in VASP, 4 runs (96 to 103 atoms): 490 to 674 s each on 16 vCPUs (AMD EPYC).", "r²SCAN optical spectrum in VASP, 4 runs (96 to 103 atoms): 1,104 to 2,170 s each on 16 vCPUs (AMD EPYC)."]}